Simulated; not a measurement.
{"formula": "RbTl2MgF5", "space_group": "Immm", "property": "relaxed structure and formation energy", "method": {"name": "r²SCAN", "program": "our DFT code", "known_error": "On oxides and halides in our tests, it missed measured formation enthalpies by 0.07 eV per atom and volumes by 1% on average. Its competing phases and elements may have used any of our builds. Put on one zero, their energies agreed within 0.13 meV per atom in nine of ten, but about one magnetic run in fifty ended in another state."}, "notes": ["A learned potential took the relaxation's first steps, and DFT finished it. No distortion of lower symmetry was looked for, except any that an order of spins or orbitals brings, so the crystal may be unstable against one.", "The values with spin–orbit coupling rest on a further run, with no atom moved. All the others leave it out. In our tests on six compounds, our DFT code and VASP differed by 0.01 eV per atom on average in the coupling's effect on the formation energy.", "The hull is built from a list of measured and predicted phases of these elements, in the same method. Most of those were relaxed by a learned potential and then loosely by DFT, which in a few left the potential's cell as it was.", "Without spin–orbit coupling, which lowers free atoms of Tl, Pb, Bi and Po, the cohesive energy is too high.", "A label such as F1 counts that element's sites, in the structure's order.", "The formation energy is relative to bcc Rb, hcp Tl, hcp Mg and F₂ molecules.", "Our list of phases has no other structure of this formula, so none was compared.", "Without spin–orbit coupling, the gap in r²SCAN of a halide of Tl or Pb is typically about 10% too narrow.", "With spin–orbit coupling a gap in r²SCAN is usually too narrow, so it needn't be nearer the real one than the gap without."], "values": {"formation_energy_eV_per_atom": -2.775, "energy_above_hull_meV_per_atom": 29, "cohesive_energy_eV_per_atom": 4.0, "band_gap_eV": 4.02, "gap_is_direct": false, "least_direct_gap_eV": 4.07, "density_g_per_cm3": 6.32, "volume_Å3_per_atom": 17.9, "magnetic_order": "none", "formation_energy_with_spin_orbit_eV_per_atom": -2.734, "band_gap_with_spin_orbit_eV": 3.86, "least_direct_gap_with_spin_orbit_eV": 3.91, "dimensions_of_bonding": 3, "is_polar": false, "nearest_neighbours_Å": {"Mg–F": 1.96, "Tl–F": 2.74, "Rb–F": 2.98}, "neighbours": {"Rb": "10 F (8 at 2.98 and 2 at 3.11 Å)", "Tl": "7 F (4 at 2.74, 1 at 2.76 and 2 at 2.96 Å)", "Mg": "6 F (2 at 1.96 and 4 at 2.00 Å) [MgF₆ octahedron]", "F1": "2 Mg at 1.96 Å (180° apart), 2 Tl at 2.76 Å and 2 Rb at 3.11 Å", "F2": "1 Mg at 2.00 Å, 3 Tl (2 at 2.74 and 1 at 2.96 Å) and 2 Rb at 2.98 Å"}, "shortest_distances_of_other_pairs_Å": {"Tl–Mg": 3.38, "Rb–Mg": 3.68, "Tl–Tl": 3.84, "Rb–Rb": 3.92, "Mg–Mg": 3.92}, "lowest_mixture_of_other_formulas": [{"formula": "RbMgF3", "space_group": "Pm-3m", "share_of_atoms": 0.556, "formation_energy_eV_per_atom": -3.541, "structure_is_from": "the Materials Project"}, {"formula": "TlF", "space_group": "Pbcm", "share_of_atoms": 0.444, "formation_energy_eV_per_atom": -1.882, "structure_is_from": "the Materials Project"}], "energy_above_that_mixture_meV_per_atom": 29}, "structure": {"cell": {"a": 3.924, "b": 6.227, "c": 13.187}, "sites": [["Rb", "2a", 0, 0, 0], ["Tl", "4j", 0.5, 0, 0.291], ["Mg", "2c", 0.5, 0.5, 0], ["F", "2d", 0.5, 0, 0.5], ["F", "8l", 0, 0.2227, 0.3911]], "relaxed_in": "r²SCAN", "before_relaxation": {"source": "a calculated one from the Alexandria database", "space_group": "Immm", "cell": {"a": 4.006, "b": 6.381, "c": 13.321}, "sites": [["Rb", "2a", 0, 0, 0], ["Tl", "4j", 0.5, 0, 0.2908], ["Mg", "2c", 0.5, 0.5, 0], ["F", "2d", 0.5, 0, 0.5], ["F", "8l", 0, 0.2217, 0.3904]]}}, "notes_on_the_results": {"notes": ["Through its 7 F, Tl shares faces with 2 Mg, edges with 6 Tl, and corners with 1 Tl and 2 Mg. Through its 6 F, Mg shares faces with 4 Tl, and corners with 4 Tl and 2 Mg (Mg–F–Mg 180°). That count leaves out Rb.", "No moments survive from a start with parallel spins.", "The band gap is indirect, from a point near k = (0.37, 0, 0) to the zone-boundary point k = (0.5, 0.5, 0). The least direct gap lies at the zone-boundary point k = (0.5, 0.5, 0). Here k is in the reciprocal axes of the conventional cell."]}, "run_times": {"relaxation_and_ground_state": ["The learned potential PET-MAD, first guess at the structure, which DFT may not use (9 atoms): 11 s on 4 vCPUs (Intel Xeon).", "Our DFT code, r²SCAN single point, 2 runs (9 atoms): 6 s (48 k-points) and 11 s (72 k-points, spin-polarised) on 4 vCPUs (Intel Xeon).", "Our DFT code, r²SCAN relaxation (9 atoms, 72 k-points, 9 steps): 16 s on 4 vCPUs (Intel Xeon).", "Our DFT code, r²SCAN relaxation (9 atoms, 240 k-points, 2 steps): 5 s on 16 vCPUs (Intel Xeon).", "Our DFT code, r²SCAN single point with band energies, 2 runs (9 atoms, 72 k-points): 7 s (bands at 12 k-points) and 14 s (bands at 97 k-points) on 4 vCPUs (Intel Xeon).", "Our DFT code, r²SCAN+SOC single point with band energies (9 atoms, 48 k-points, bands at 10 k-points): 13 s on 4 vCPUs (Intel Xeon).", "Our DFT code, r²SCAN+SOC single point with band energies (9 atoms, 48 k-points, with a search for the band edges over many further k-points): 8 s on 16 vCPUs (Intel Xeon).", "Together these used 8.7 vCPU-minutes."]}}